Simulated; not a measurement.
{"formula": "LaNi5Ge2", "space_group": "Immm", "property": "optical response and colour of a metal", "method": {"name": "r²SCAN", "program": "dft", "known_error": "In our tests on 21 metals, its reflectance near 633 nm missed the measured one by 4 percentage points in the median, but by 19 to 28 in copper, TiN and AuAl₂, and in an earlier test by 38 in VN."}, "notes": ["The spectrum is that of independent particles, without local fields or spin–orbit coupling. The free electrons' damping isn't calculated, but taken as 0.1 eV. The transitions between bands are smeared by 0.1 eV, and their lifetimes, which would smooth peaks and dips, are left out.", "A reflectance is a flat surface's at normal incidence, and the colour is that of its mirror reflection in daylight. They and ε are means over polarisations. The film is free-standing and has that mean ε, and the sunlight is AM1.5G. The sphere is far smaller than the wavelength, and a value for a range is a mean over photon energy.", "r²SCAN misplaces the f levels of La, so the transitions from or to them are unreliable.", "The lowest plasmon is taken as the first energy at which ε₁ rises through zero with an ε₂ under 2, or under 5 if that zero is sharp. The strongest peak of energy loss can lie far higher. Over 8 eV ε₁ often grazes zero, so the plasmon can be many eV wide, and another zero could have counted. Its energy hasn't been tested against measurement."], "structure": {"cell": {"a": 3.76, "b": 6.608, "c": 9.361}, "sites": [["La", "2a", 0, 0, 0], ["Ni", "2d", 0.5, 0, 0.5], ["Ni", "8l", 0, 0.184, 0.3574], ["Ge", "4j", 0.5, 0, 0.2569]], "relaxed_in": "r²SCAN", "starting_structure": "a calculated one from the Alexandria database"}, "values": {"unscreened_plasma_energy_of_free_electrons_eV": 2.98, "least_unscreened_plasma_energy_over_polarisations_eV": 2.6, "polarisation_of_plasmon_and_onset": "along a", "lowest_plasmon_eV": 15.35, "interband_onset_eV": null, "reflectance_percent": {"450 nm": 47, "550 nm": 55, "633 nm": 59, "650 nm": 59}, "permittivity_at_633_nm": {"ε1": -5.7, "ε2": 17}, "interband_ε2": {"0.5 eV": 75, "0.75 eV": 54, "1 eV": 47, "1.25 eV": 36, "1.5 eV": 29, "2 eV": 16, "3 eV": 11, "5 eV": 6.9}, "plasmonic_quality_−ε1/ε2_at_633_nm": 0.34, "colour_CIELAB": {"L*": 79, "a*": 1, "b*": 8, "C*": 8}, "sunlight_absorbed_by_an_opaque_piece_percent": 39, "daylight_through_a_10_nm_film_percent": 30, "width_of_hyperbolic_range_eV": 0.0, "absorption_of_a_small_sphere_in_water_um2_per_um3": {"400 to 700 nm": 20, "700 to 1350 nm": 4.5}, "mean_interband_ε2_from_800_to_2500_nm": 45}, "ground_state": {"method": "r²SCAN", "program": "dft", "energy_above_hull_meV_per_atom": 70, "magnetic_order": "none"}, "notes_on_the_results": {"notes": ["The free electrons' plasma energy is 2.98 eV (3.2 along a, 3.1 along b and 2.6 along c). The plasmon is given for light polarised along a, where the crystal conducts best. That polarisation's ε₁ first rises through zero at 4.41 eV, but with an ε₂ of 6.9 that is too damped to count as a plasmon. The lowest zero that is sharp, or has little loss, is the plasmon at 15.35 eV.", "Up to 8 eV, the mean ε₂ of the transitions between bands has a local peak of 8.6 at 5.4 eV. For light polarised along a, the ε₂ of the transitions between bands is already over 1 at 0.3 eV, the lowest energy that is looked at, so no onset is given. A clear window, in which it stays under 1 just above the plasmon, is looked for only where the plasmon lies under 5 eV.", "At 633 nm, depending on the polarisation, it reflects 57% along a, 60% along b and 59% along c, a contrast of 2 points by the unrounded values.", "The absorption of a small sphere of it in water has no strong, clear peak between 0.5 and 5 eV, but rises to 54 μm² per μm³ by 5 eV. The sphere's plasmon needs ε₁ near −3.5 and a small ε₂.", "From 3.65 eV to 4.41 eV, ε₁ is negative for one polarisation and positive for another, and that is the widest of several such stretches. But to count as hyperbolic it has to be larger in size than ε₂ in both, and no such range is 0.05 eV wide. Within that stretch it comes nearest at 4.08 eV, where ε is −1.7 + 7.6i along a, 0.85 + 7.4i along b and 1.7 + 6.1i along c."]}, "run_times": {"this_property": ["r²SCAN single point with independent-particle optics (8 atoms, 540 k-points, 270-point k-mesh for the optics, 140 bands, k·p interpolation between the k-points): 1.8 min on 4 vCPUs (AMD EPYC)."]}}